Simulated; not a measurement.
{"formula": "YCuW2O8", "space_group": "P-1", "property": "band gap under pressure", "method": {"name": "r²SCAN, from cells of slightly less and more volume with the shape and atoms relaxed, at 0 K", "program": "dft", "known_error": "In our tests of r²SCAN on nine mostly stiff crystals without moments, the gap's dE/d ln V was on average 1.0 eV from the measured one and its dE/dP 7 meV per GPa, though a soft crystal's error per GPa can be many times that."}, "notes": ["The slopes leave out spin–orbit coupling, which can change them.", "The remaining notes are on the crystal's structure and ground state.", "A real form can lie above another if it is made at high pressure or temperature. DFT can also misrank two forms, as r²SCAN puts rutile above anatase, and hcp Co above bcc.", "r²SCAN binds monovalent Cu in oxides too weakly against divalent Cu and the metal, by about 0.1 eV for each Cu atom in our test against measurement. So it makes Cu₂O unstable against CuO and Cu, though the real one is stable.", "r²SCAN puts Cu's and Ag's filled d levels too high, so such a compound's gap is typically 0.8 to 1.5 eV too narrow, and can close."], "caution": "Some of these results are doubtful; see the notes after them.", "values": {"gap_slope_with_pressure_meV_per_GPa": -43.5, "gap_slope_with_log_volume_eV": 3.72, "least_direct_gap_slope_with_log_volume_eV": null, "hydrostatic_bulk_modulus_GPa": 85.4}, "structure": {"cell": {"a": 4.999, "b": 6.013, "c": 6.038, "alpha": 109.62, "beta": 91.91, "gamma": 113.13}, "sites": [["Y", "1a", 0, 0, 0], ["Cu", "1f", 0.5, 0, 0.5], ["W", "2i", 0.2439, 0.4799, 0.6714], ["O", "2i", 0.007, 0.255, 0.7868], ["O", "2i", 0.0323, 0.6935, 0.6685], ["O", "2i", 0.457, 0.2958, 0.5242], ["O", "2i", 0.4906, 0.2662, 0.0717]], "relaxed_in": "r²SCAN", "starting_structure": "a calculated one from the Materials Project"}, "ground_state": {"method": "r²SCAN", "program": "dft", "energy_above_hull_meV_per_atom": 21, "band_gap_eV": 1.33, "band_gap_with_spin_orbit_eV": 1.3, "magnetic_order": "none"}, "notes_on_the_results": {"notes": ["With 2% less and more volume (steps of 0.02 in ln V), and the shape and atoms relaxed, the pressure changes by +1.76 and −1.66 GPa, which is a bulk modulus of 85.4 GPa. Each 1% of volume changes a by 0.29%, b by −0.01% and c by 0.60%, and the angles too.", "The r²SCAN gap changes by −76 meV when squeezed and by +73 meV when stretched, so dE/d ln V is 3.72 eV and dE/dP is −43.5 meV per GPa.", "The least direct gap changes by −71 meV when squeezed and by +56 meV when stretched. Those make no single slope. The squeezed side alone gives a dE/d ln V of 3.53 eV and the stretched side 2.80, and neither counts as a result.", "The remaining notes are on the crystal's structure and ground state.", "Another structure of this formula, a measured one (COD 2002699) in space group P2/c, lies 6 meV per atom below the crystal."]}, "run_times": {"this_property": ["r²SCAN relaxation in a fixed cell, 11 runs (12 atoms, 252 k-points): from 13 s (3 steps) to 25 s (6 steps) on 16 vCPUs (AMD EPYC), summing to 3.8 min.", "r²SCAN single point with band energies, 3 runs (12 atoms, 64 k-points): from 7 s to 9 s (both of those: bands at 109 k-points) on 16 vCPUs (AMD EPYC), summing to 25 s.", "Together these used 67 vCPU-minutes."]}}